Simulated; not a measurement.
{"formula": "Te2O3F2", "space_group": "P-1", "property": "Seebeck coefficient against doping and temperature", "of": {"carriers": "holes"}, "method": {"name": "Boltzmann equation at a constant relaxation time, on HSE06's bands with spin–orbit coupling, as our own script fitted them to its levels and r²SCAN's", "program": "The DFT code and BoltzTraP2 26.3.1"}, "notes": ["BoltzTraP2 interpolated the bands from 437 k-points that symmetry leaves distinct, and misses further points near the edges by about 1 meV.", "Each mass is that of one parabolic band with as many holes and the same conductivity or Seebeck coefficient.", "The values without an axis are for grains of all orientations side by side. In so low a symmetry the axes are the conductivity's principal ones, which are found anew at each doping and temperature.", "While one sign of carrier conducts, the coefficient depends on how the relaxation time changes with energy, and not on its length. The second set of values has scattering in proportion to the density of states, which in doped crystals missed measurements by more, nearly always falling short, and sometimes had the wrong sign.", "Doping only moves the Fermi level in the static crystal's bands, which is crude at 10²¹ per cm³. Phonon drag and polarons are left out, and whether the crystal can be so doped or so heated isn't calculated.", "The remaining notes are on the crystal's structure and ground state.", "The gap in r²SCAN+rVV10 is typically 20 to 30% too narrow, by our tests."], "caution": "Some of these results are doubtful; see the notes after them.", "values": {"net_doping_per_cm3": [1e+18, 1e+19, 1e+20, 1e+21], "seebeck_coefficient_microvolt_per_K": {"300 K": [687, 490, 296, 120], "600 K": [760, 561, 363, 167], "900 K": [788, 589, 391, 191]}, "seebeck_coefficient_with_scattering_by_density_of_states_microvolt_per_K": {"300 K": [584, 387, 205, 86], "600 K": [710, 512, 317, 142], "900 K": [760, 562, 365, 174]}, "seebeck_coefficient_by_axis_microvolt_per_K": {"best conducting": {"300 K": [686, 488, 296, 123], "600 K": [759, 561, 363, 167], "900 K": [785, 586, 388, 187]}, "second": {"300 K": [688, 491, 297, 120], "600 K": [763, 565, 367, 172], "900 K": [795, 596, 398, 200]}, "third": {"300 K": [692, 493, 297, 112], "600 K": [754, 556, 358, 161], "900 K": [786, 587, 389, 191]}}, "conductivity_over_relaxation_time_1e18_per_ohm_m_s": {"300 K": [0.017, 0.17, 1.6, 14], "600 K": [0.013, 0.13, 1.3, 12], "900 K": [0.011, 0.11, 1.0, 9.6]}, "conductivity_over_relaxation_time_by_axis_1e18_per_ohm_m_s": {"best conducting": {"300 K": [0.029, 0.29, 2.9, 25], "600 K": [0.023, 0.23, 2.3, 21], "900 K": [0.018, 0.18, 1.8, 17]}, "second": {"300 K": [0.013, 0.13, 1.3, 11], "600 K": [0.01, 0.1, 1.0, 9.3], "900 K": [0.0085, 0.085, 0.84, 7.9]}, "third": {"300 K": [0.0077, 0.077, 0.76, 6.7], "600 K": [0.0059, 0.059, 0.58, 5.2], "900 K": [0.0047, 0.047, 0.46, 4.2]}}, "fermi_level_below_the_valence_band_top_eV": {"300 K": [-0.13, -0.07, -0.01, 0.07], "600 K": [-0.33, -0.21, -0.09, 0.04], "900 K": [-0.55, -0.38, -0.2, 0.0]}, "conductivity_mass_in_electron_masses": {"300 K": [1.7, 1.7, 1.7, 2.0], "600 K": [2.2, 2.2, 2.2, 2.4], "900 K": [2.7, 2.7, 2.7, 2.9]}, "seebeck_mass_in_electron_masses": {"300 K": [4.5, 4.5, 4.6, 4.5], "600 K": [3.9, 3.9, 3.9, 3.6], "900 K": [3.3, 3.3, 3.2, 3.0]}, "highest_power_factor_over_relaxation_time_1e10_W_per_m_K2_s": {"300 K": 22, "600 K": 33, "900 K": 35}, "doping_at_that_power_factor_per_cm3": {"300 K": 6e+20, "600 K": 8e+20, "900 K": 1e+21}, "seebeck_coefficient_at_that_power_factor_microvolt_per_K": {"300 K": 160, "600 K": 184, "900 K": 191}, "gap_of_these_bands_eV": 4.59}, "structure": {"cell": {"a": 5.073, "b": 6.225, "c": 6.821, "alpha": 98.32, "beta": 110.6, "gamma": 92.58}, "sites": [["Te", "2i", 0.1189, 0.4026, 0.2151], ["Te", "2i", 0.364, 0.0279, 0.7552], ["O", "2i", 0.0104, 0.8726, 0.7044], ["O", "2i", 0.14, 0.6838, 0.0665], ["O", "2i", 0.3874, 0.1504, 0.0699], ["F", "2i", 0.1762, 0.4606, 0.708], ["F", "2i", 0.3897, 0.8019, 0.5224]], "relaxed_in": "r²SCAN+rVV10", "starting_structure": "a calculated one from the Materials Project"}, "ground_state": {"method": "r²SCAN+rVV10", "program": "dft", "energy_above_hull_meV_per_atom": 0, "magnetic_order": "none"}, "notes_on_the_results": {"notes": ["The bands are r²SCAN's, corrected by a fit to HSE06's own levels at 44 k-points. Near the edges the fit misses a point that is left out of it by about 4 meV, on average.", "The bands have a gap of 4.59 eV, against a gap of 3.77 eV in r²SCAN with spin–orbit coupling.", "Within 0.3 eV of their top, the valence bands have maxima at the zone-boundary point k = (0.5, 0.5, −0.5) (one valley), at a point near k = (0.35, −0.1, 0.02) (2 valleys, 0.02 eV lower), at a point near k = (−0.01, 0.1, 0.2) (2 valleys, 0.04 eV lower) and at a point near k = (−0.14, 0.05, 0.02) (2 valleys, 0.20 eV lower). Here k is in the reciprocal axes of the conventional cell. Valleys with a barrier of under 15 meV between them count as one.", "The highest power factor is sought among the dopings of 10¹⁷ to 10²¹ per cm³ that give the coefficient the carriers' own sign, and leave the Fermi level within 0.5 eV of the gap. At 900 K it is still rising at one of those limits."], "on_the_method": {"known_error": "In our only tests with gaps over 1 eV in r²SCAN, on three oxides and TiCoSb, whose gaps reach 2.2 eV, it fell short of all 14 measured coefficients, typically by a third."}}, "run_times": {"this_property": ["r²SCAN single point (14 atoms, 48 k-points): 10 s on 4 vCPUs (AMD EPYC).", "r²SCAN single point (14 atoms, 210 k-points): 9 s on 16 vCPUs (AMD EPYC).", "r²SCAN single point with band energies (14 atoms, 48 k-points, bands at 179 k-points): 11 s on 16 vCPUs (AMD EPYC).", "r²SCAN single point with band energies, 2 runs (14 atoms, 48 k-points): 11 s (bands at 15 k-points) and 12 s (bands at 38 k-points) on 4 vCPUs (AMD EPYC).", "r²SCAN+SOC single point with band energies, 8 runs (14 atoms, 48 k-points): from 14 s (bands at 27 k-points) to 36 s (bands at 102 k-points) on 16 vCPUs, summing to 3.2 min.", "Gaussian-process model of a hybrid's correction to the bands, 3 runs: 1 to 2 s each on 4 vCPUs (AMD EPYC), summing to 5 s.", "HSE06+SOC single point with band energies, 2 runs (14 atoms, 24 k-points, light settings): 2.0 min (bands at 12 k-points) and 2.2 min (bands at 18 k-points) on 16 vCPUs (AMD EPYC).", "BoltzTraP2, band interpolation and Boltzmann transport (14 atoms, 7 bands, 437 irreducible k-points): 7 s on 4 vCPUs (AMD EPYC).", "BoltzTraP2, band interpolation and search for valleys (14 atoms, 7 bands, 437 irreducible k-points): 5 s on 4 vCPUs (AMD EPYC).", "Together these used 2.1 vCPU-hours."]}}